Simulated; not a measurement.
{"formula": "LaPdAu4", "space_group": "P-6m2", "property": "orbital make-up of the electronic states", "method": {"name": "r²SCAN, with Löwdin's projections of the states", "program": "our DFT code", "known_error": "In our tests on 61 crystals, our DFT code and VASP agreed within 0.05 eV on a centre and 1 point on a share nine times in ten, but another choice of orbitals often changes a share by 10 to 60% of itself, and typically moves a centre by 0.1 eV, or by 0.3 for an early metal's d and 0.7 for a metal's p."}, "notes": ["Our DFT code projects the states on free atoms' orbitals, made orthogonal by Löwdin's method, and our own script averages over energy, so counts and shares are approximate.", "A shell's centre is the mean energy of the middle 80% of its filled states, over all its element's atoms, and its marks are the means around their 10% and 90% points. Its count includes its share of the bonds, so a formally empty shell has one too.", "Energies are from the Fermi level, and states are counted down to −12 eV, or −17 for La 5d. A shell may have gaps between its marks, so its centre is a mean and needn't be a level. Weight in a distant band can pull a mark far out, and the centre too.", "Densities of states are of both spins, and are converged to about 5%, except beside narrow peaks and in dips. Those at the Fermi level are averaged over about 0.1 eV, so beside a steep edge they take in its tail.", "The d shell of La is wide enough to take in part of the neighbours' states, so its weight in the filled states and at the Fermi level can be too high.", "The f shell of La is empty in the free atom, so its count is mixed in from other states, and its weight in the filled states and at the Fermi level depends much on the projection.", "These states are calculated without spin–orbit coupling, which would split Au 5d."], "caution": "Some of these results are doubtful; see the notes after them.", "values": {"filled_shells": {"La 5d": {"electrons_per_atom": 2.0, "centre_eV": -3.29, "lower_mark_eV": -6.4, "upper_mark_eV": -0.3}, "La 4f": {"electrons_per_atom": 0.2, "centre_eV": -2.68, "lower_mark_eV": -5.7, "upper_mark_eV": -0.3}, "Pd 4d": {"electrons_per_atom": 9.4, "centre_eV": -2.8, "lower_mark_eV": -5.2, "upper_mark_eV": -1.7}, "Au 5d": {"electrons_per_atom": 9.7, "centre_eV": -4.84, "lower_mark_eV": -6.5, "upper_mark_eV": -2.8}}, "states_at_the_fermi_level_per_eV_per_atom": 0.44, "mean_states_per_eV_per_atom_in_ranges_from_the_fermi_level": {"−1.5 to 0 eV": 0.3, "−0.3 to 0 eV": 0.42, "0 to 0.3 eV": 0.44, "0 to 1.5 eV": 0.78}, "shares_at_the_fermi_level_percent": {"La 5d": 32, "Au 5d": 17, "Pd 4d": 8, "La 4f": 3, "the rest": 41}, "states_at_the_fermi_level_per_eV_per_atom_of_its_element": {"La 5d": 0.84, "La 4f": 0.079, "Pd 4d": 0.2, "Au 5d": 0.11}}, "structure": {"cell": {"a": 5.529, "c": 4.638}, "sites": [["La", "1a", 0, 0, 0], ["Pd", "1c", "1/3", "2/3", 0], ["Au", "1e", "2/3", "1/3", 0], ["Au", "3k", 0.4989, 0.5011, 0.5]], "relaxed_in": "r²SCAN", "starting_structure": "a calculated one, made by putting other elements into a structure from the Materials Project or the Crystallography Open Database and relaxing it with the learned potential PET-OMat"}, "ground_state": {"method": "r²SCAN", "program": "our DFT code", "energy_above_hull_meV_per_atom": 60, "magnetic_order": "none"}, "notes_on_the_results": {"notes": ["Within 1.5 eV of the Fermi level the density of states, per eV and atom and averaged over about 0.1 eV, is highest (3.88) at the upper end of that range. Within 1.5 eV of the Fermi level it is lowest (0.24) at −0.70 eV.", "The rest of the states lies in shells that aren't named, such as most elements' outer s, or in no orbital, as between the atoms. At the Fermi level it is so large that the named shells are a poor description. Most metals' empty p shells aren't projected on, so their neighbours' counts and shares take in part of that weight."]}, "run_times": {"this_property": ["Our DFT code, r²SCAN single point with density of states (6 atoms, 8×8×8 k-mesh, 14×14×14 k-mesh for the density of states): 52 s on 4 vCPUs (AMD EPYC)."]}}